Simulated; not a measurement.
{"formula": "KCON5", "space_group": "P2_1/c", "property": "spin–orbit splittings at the band edges", "method": {"name": "r²SCAN with spin–orbit coupling", "program": "dft", "known_error": "In our tests on 11 semiconductors with no atom heavier than tellurium, r²SCAN's split-off energies were typically 5% under the measured ones (in Carrier and Wei, arXiv:cond-mat/0403409), while its gaps are usually too narrow, and its spin splittings have had only one test against measurement (Sakano et al., arXiv:1205.3005)."}, "notes": ["The bands, and so the gap, were made self-consistent with spin–orbit coupling, with no atom moved.", "The crystal has an inversion, which with time reversal keeps every level twofold, so no band's spins are split.", "Coordinates of k are in the reciprocal axes of the conventional cell.", "The remaining notes are on the crystal's structure and ground state.", "The gap in r²SCAN is typically 20 to 30% too narrow, by our tests."], "values": {"r²SCAN_gap_without_the_coupling_eV": 1.72, "r²SCAN_gap_with_the_coupling_eV": 1.72, "valence_top_at": "zone-boundary point k = (0.5, 0, 0)", "conduction_bottom_at": "zone-boundary point k = (0.5, 0, 0)", "valence_spin_splitting_meV": 0, "valence_spin_splitting_coefficient_α_eV_Å": 0, "conduction_spin_splitting_meV": 0, "conduction_spin_splitting_coefficient_α_eV_Å": 0}, "structure": {"cell": {"a": 4.175, "b": 12.656, "c": 7.983, "beta": 94.68}, "sites": [["K", "4e", 0.1027, 0.2334, 0.4685], ["C", "4e", 0.2993, 0.5053, 0.66], ["O", "4e", 0.4424, 0.6789, 0.7565], ["N", "4e", 0.0639, 0.5376, 0.5445], ["N", "4e", 0.3077, 0.0262, 0.6455], ["N", "4e", 0.3504, 0.5753, 0.1792], ["N", "4e", 0.4118, 0.0908, 0.2024], ["N", "4e", 0.4718, 0.578, 0.7554]], "relaxed_in": "r²SCAN", "starting_structure": "a calculated one from the Materials Cloud three-dimensional crystals database, as copied in the data set Massive Atomic Diversity"}, "ground_state": {"method": "r²SCAN", "program": "dft", "energy_above_hull_meV_per_atom": 569, "magnetic_order": "none"}, "notes_on_the_results": {"notes": ["Without the coupling, neither edge is a threefold level that lies clear of the other bands, so no split-off energy is given."]}, "run_times": {"this_property": ["r²SCAN+SOC single point with band energies (32 atoms, 24 k-points, with a search for the band edges over many further k-points): 51 s on 16 vCPUs (Intel Xeon)."]}}